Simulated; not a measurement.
{"material": "amorphous SiO₂/largely crystalline HfO₂ with an oxide layer of Bi", "family": "dipole layers between amorphous silica and largely crystalline hafnia", "design": {"dopant": "Bi", "codopant": null, "share": 50}, "added_cations_1e14_per_cm2": {"Bi": 7.26}, "method": "Learned potentials made this structure. NEP89 quenched the two films, and PET-MAD relaxed them, and then, with every mass set to 25 u, melted the middle of the stack at 5000 K, held it at 3200 K for 4.5 ps, cooled it to 1400 K in 9 ps and then to 100 K, and relaxed it. r²SCAN at 500 eV (PAW, Γ point, dipole correction) then relaxed it for up to 12 steps, towards 0.12 eV/Å. Atoms tagged 0 stayed where the potentials put them, and those tagged 2 moved as one body. The undoped stacks' and crystalline oxides' values were calculated beforehand in the DFT code, with the same PAW files. A threshold shift is the vacuum step of a blank, which is the same stack with a layer of HfO₂, less this stack's.", "check_against_measurements": "This method missed its check: for six elements, differences between mean shifts were 0.32 V off, where 0.25 was allowed and predicting no change gives 0.44. That supports a large change's direction, and not its size. The other quantities are unchecked. No measured shift was compared for Bi.", "limits": "There is no silicon channel, gate metal or fixed charge, and the layer was put at the interface by hand. The potentials have no explicit long-range electrostatics. PET-MAD's energies favour large dipoles more than r²SCAN's do, so it probably exaggerates differences between layers. The slab's free faces can set its gap. The melt's height is fixed by an assumed volume for each oxide, which the added thickness mostly repeats.", "note": "This is one small glass. Its step scatters from glass to glass by 0.6 to 1.2 V, depending on the layer, so only the mean of many is a prediction. A state's shares are as the DFT code divides it among the atoms, and another division would give other shares.", "zero_of_the_shifts": "The blank only adds HfO₂ to HfO₂, which should shift nothing, yet its vacuum step lies 0.26 ± 0.05 V from that of the stack with no layer, for an unknown cause. So the zero of these shifts is unsure by about that much, and those from the blank were mostly more negative than the measured ones.", "threshold_shift_of_all_cells_V": {"mean": -0.673, "standard_error": 0.064, "cells": 128, "mean_from_the_stack_with_no_layer": -0.408}, "r2SCAN": {"vacuum_step_hafnia_less_silica_eV": -0.544, "slab_gap_eV": 3.162, "highest_filled_state_shares": {"O": 0.78, "Si": 0.0, "Hf": 0.04, "Bi": 0.18}, "lowest_empty_state_shares": {"O": 0.43, "Si": 0.01, "Hf": 0.02, "Bi": 0.53}, "threshold_shift_V": -0.454, "largest_force_left_eV_per_angstrom": 0.177, "dopants": {"Bi": {"effective_coordination_number": 3.79, "oxygen_bond_angstrom": 2.194, "share_of_its_oxygens_on_Si": 0.17, "share_of_its_oxygens_on_Hf": 0.71}}, "Si_O_Si_bridges": 46, "oxygens_on_one_Si": 4, "O_O_bonds": 0}, "structure_from_the_learned_potentials": {"cell_angstrom": [10.5, 10.5, 30.0], "elements": "O O Si Si Si Si O Si O O O Si O O O O O O O O Si Si Si Si O O O O O O O Si O O O O O O Si O Si O O O Si Si Si Si O O Si Si Si O O O Si O O O O O O Si Si Si O O O O O O Hf O O O Hf O Hf O O Hf Hf O Hf O O O O Hf O Hf Hf O O O O O O O O O O O O O O O O Hf O O Hf Hf O Hf O O O O Hf Hf Hf O Hf Hf Hf Hf O O O O O O Hf O O O O Hf Hf O O Hf Bi O O O Bi Bi Bi O O Bi Bi O O Bi O O O Bi O O", "tags": "01000011111001110101001001000010001001101101101111101111101100010011000011211122222122212221112211222121211111121222211212121221121122211211212111111111111111111111", "positions_angstrom": [[1.488, 1.186, 7.111], [3.685, 1.406, 10.154], [5.208, 3.607, 6.455], [2.001, 6.512, 8.676], [0.108, 1.765, 7.805], [2.524, 10.424, 6.885], [0.314, 3.662, 11.27], [8.13, 0.912, 12.162], [3.471, 3.242, 11.898], [3.84, 0.788, 12.876], [7.048, 2.144, 12.244], [10.142, 4.735, 8.105], [2.964, 9.984, 8.404], [9.556, 8.522, 10.442], [4.792, 9.635, 10.331], [8.248, 0.082, 13.565], [0.076, 7.246, 5.311], [9.284, 8.147, 12.931], [6.92, 10.474, 6.323], [5.977, 9.258, 12.828], [5.449, 0.636, 6.657], [6.545, 5.991, 6.596], [4.167, 4.671, 11.722], [3.738, 6.014, 6.32], [5.057, 3.62, 8.071], [6.617, 3.783, 10.114], [7.717, 6.801, 5.841], [5.443, 2.107, 5.978], [2.614, 6.814, 5.487], [1.752, 9.341, 5.953], [2.336, 7.122, 10.083], [5.653, 4.68, 9.134], [9.348, 0.839, 7.296], [1.266, 7.563, 7.68], [6.823, 8.108, 10.647], [9.539, 5.99, 7.285], [3.376, 6.123, 7.905], [8.181, 8.443, 15.306], [9.613, 4.717, 10.981], [9.103, 8.836, 6.426], [5.466, 8.68, 11.421], [0.228, 1.713, 9.43], [10.342, 3.314, 7.325], [9.597, 1.492, 11.87], [6.903, 3.697, 11.711], [9.23, 7.217, 6.24], [3.233, 1.67, 11.686], [8.962, 9.191, 14.152], [4.503, 5.168, 10.196], [9.199, 4.546, 9.421], [0.323, 2.065, 11.009], [4.172, 0.146, 9.282], [2.705, 7.158, 11.644], [8.336, 4.422, 11.938], [10.172, 6.162, 11.374], [4.181, 7.775, 11.843], [10.245, 7.732, 11.717], [7.96, 9.428, 8.52], [1.619, 1.409, 11.713], [7.767, 10.486, 10.9], [6.523, 4.466, 6.029], [3.907, 4.44, 5.892], [3.986, 0.092, 6.138], [8.039, 9.096, 10.105], [1.427, 7.761, 6.063], [8.323, 10.082, 7.094], [5.653, 4.489, 12.44], [3.012, 5.683, 12.293], [5.176, 6.732, 6.13], [1.083, 5.178, 8.716], [6.45, 5.825, 8.247], [5.37, 0.556, 8.277], [7.512, 2.025, 20.611], [0.52, 5.46, 19.065], [7.498, 4.323, 22.866], [5.825, 4.871, 17.152], [5.769, 9.758, 19.184], [1.341, 7.936, 12.182], [7.498, 8.104, 24.245], [0.503, 6.857, 22.664], [3.998, 4.329, 22.876], [5.748, 5.44, 23.15], [3.996, 8.107, 24.251], [7.455, 0.663, 19.109], [5.748, 0.196, 23.158], [0.498, 4.328, 22.876], [9.248, 1.558, 24.638], [5.782, 3.059, 20.825], [2.247, 1.563, 24.645], [3.998, 2.859, 24.269], [5.748, 1.56, 24.636], [0.421, 6.993, 20.502], [7.46, 7.166, 20.563], [7.524, 8.584, 19.017], [2.248, 9.255, 24.682], [2.248, 4.008, 24.689], [5.691, 5.74, 20.952], [9.183, 0.535, 21.068], [9.244, 4.003, 24.687], [0.501, 9.582, 22.866], [3.99, 1.61, 22.683], [5.808, 0.493, 21.009], [2.246, 6.813, 24.629], [6.015, 10.202, 17.115], [7.496, 1.605, 22.68], [9.224, 5.712, 20.939], [2.266, 0.497, 20.966], [9.405, 3.033, 20.375], [9.592, 3.3, 17.319], [5.695, 4.51, 19.183], [2.203, 8.14, 20.487], [3.986, 6.858, 22.665], [9.139, 9.744, 19.459], [0.5, 8.105, 24.25], [5.75, 9.251, 24.677], [2.248, 0.201, 23.163], [7.498, 9.578, 22.859], [1.232, 2.763, 18.723], [9.257, 8.265, 20.89], [3.996, 9.582, 22.866], [0.276, 1.557, 17.361], [0.498, 2.858, 24.27], [4.084, 1.875, 20.587], [9.249, 6.808, 24.618], [0.629, 1.877, 20.614], [9.248, 5.439, 23.15], [2.248, 5.445, 23.154], [3.974, 7.091, 20.508], [1.738, 0.31, 16.72], [5.751, 4.005, 24.688], [1.888, 7.234, 16.695], [2.3, 3.066, 20.983], [5.746, 6.811, 24.616], [0.5, 1.61, 22.683], [7.498, 2.856, 24.266], [7.993, 4.047, 15.018], [7.369, 3.269, 18.877], [9.247, 9.248, 24.675], [2.224, 5.71, 21.041], [9.081, 4.578, 18.998], [9.249, 0.195, 23.159], [0.028, 8.291, 18.766], [7.496, 6.852, 22.662], [2.332, 4.382, 19.448], [2.331, 9.769, 18.996], [4.224, 8.385, 18.518], [0.312, 2.073, 15.323], [7.468, 5.815, 19.084], [1.556, 0.374, 14.635], [10.279, 7.806, 16.69], [7.125, 5.79, 15.867], [0.322, 0.472, 19.166], [10.452, 9.557, 14.739], [7.351, 1.28, 17.032], [10.001, 4.177, 15.448], [3.662, 9.172, 15.074], [4.138, 0.521, 19.093], [5.183, 10.405, 14.353], [9.105, 5.845, 16.932], [3.862, 5.766, 19.0], [9.194, 0.232, 17.288], [3.886, 7.518, 16.538], [4.027, 3.263, 19.027], [5.637, 8.271, 20.667]]}, "structure_after_r2SCAN": {"cell_angstrom": [10.5, 10.5, 30.0], "elements": "O O Si Si Si Si O Si O O O Si O O O O O O O O Si Si Si Si O O O O O O O Si O O O O O O Si O Si O O O Si Si Si Si O O Si Si Si O O O Si O O O O O O Si Si Si O O O O O O Hf O O O Hf O Hf O O Hf Hf O Hf O O O O Hf O Hf Hf O O O O O O O O O O O O O O O O Hf O O Hf Hf O Hf O O O O Hf Hf Hf O Hf Hf Hf Hf O O O O O O Hf O O O O Hf Hf O O Hf Bi O O O Bi Bi Bi O O Bi Bi O O Bi O O O Bi O O", "tags": "01000011111001110101001001000010001001101101101111101111101100010011000011211122222122212221112211222121211111121222211212121221121122211211212111111111111111111111", "positions_angstrom": [[1.488, 1.186, 7.111], [3.644, 1.452, 10.053], [5.208, 3.607, 6.455], [2.001, 6.512, 8.676], [0.108, 1.765, 7.805], [2.524, 10.424, 6.885], [0.277, 3.763, 11.247], [8.098, 1.002, 12.138], [3.405, 3.351, 11.731], [3.783, 0.949, 12.776], [7.015, 2.225, 12.269], [10.142, 4.735, 8.105], [2.964, 9.984, 8.404], [9.538, 8.64, 10.475], [4.797, 9.704, 10.378], [8.253, 0.192, 13.533], [0.076, 7.246, 5.311], [9.313, 8.25, 12.981], [6.92, 10.474, 6.323], [5.923, 9.332, 12.916], [5.449, 0.636, 6.657], [6.545, 5.991, 6.596], [4.135, 4.758, 11.665], [3.738, 6.014, 6.32], [5.057, 3.62, 8.071], [6.591, 3.8, 10.141], [7.717, 6.801, 5.841], [5.443, 2.107, 5.978], [2.614, 6.814, 5.487], [1.752, 9.341, 5.953], [2.323, 7.166, 10.066], [5.653, 4.68, 9.134], [9.348, 0.839, 7.296], [1.266, 7.563, 7.68], [6.819, 8.188, 10.71], [9.539, 5.99, 7.285], [3.376, 6.123, 7.905], [8.082, 8.572, 15.271], [9.576, 4.814, 10.958], [9.103, 8.836, 6.426], [5.462, 8.767, 11.496], [0.191, 1.765, 9.415], [10.342, 3.314, 7.325], [9.547, 1.598, 11.81], [6.864, 3.772, 11.748], [9.23, 7.217, 6.24], [3.185, 1.777, 11.566], [8.932, 9.327, 14.178], [4.515, 5.256, 10.155], [9.17, 4.602, 9.404], [0.28, 2.166, 10.978], [4.172, 0.146, 9.282], [2.69, 7.237, 11.628], [8.299, 4.521, 11.916], [10.117, 6.266, 11.357], [4.164, 7.842, 11.847], [10.225, 7.832, 11.733], [7.96, 9.428, 8.52], [1.579, 1.5, 11.629], [7.718, 10.587, 10.87], [6.523, 4.466, 6.029], [3.907, 4.44, 5.892], [3.986, 0.092, 6.138], [8.012, 9.173, 10.124], [1.427, 7.761, 6.063], [8.323, 10.082, 7.094], [5.592, 4.566, 12.431], [2.984, 5.756, 12.261], [5.176, 6.732, 6.13], [1.083, 5.178, 8.716], [6.45, 5.825, 8.247], [5.37, 0.556, 8.277], [7.224, 2.66, 20.181], [0.18, 6.184, 18.493], [7.208, 5.005, 22.426], [5.452, 5.632, 16.711], [5.511, 10.415, 18.809], [1.329, 8.014, 12.162], [7.208, 8.786, 23.805], [0.213, 7.539, 22.224], [3.708, 5.011, 22.436], [5.458, 6.122, 22.71], [3.706, 8.789, 23.811], [7.18, 1.301, 18.679], [5.458, 0.878, 22.718], [0.208, 5.01, 22.436], [8.958, 2.24, 24.198], [5.503, 3.732, 20.364], [1.957, 2.245, 24.205], [3.708, 3.541, 23.829], [5.458, 2.242, 24.196], [0.136, 7.662, 20.079], [7.198, 7.822, 20.142], [7.235, 9.22, 18.611], [1.958, 9.937, 24.242], [1.958, 4.69, 24.249], [5.369, 6.402, 20.519], [8.893, 1.175, 20.607], [8.954, 4.685, 24.247], [0.211, 10.264, 22.426], [3.7, 2.292, 22.242], [5.532, 1.177, 20.579], [1.956, 7.495, 24.189], [5.753, 10.821, 16.717], [7.206, 2.287, 22.24], [8.971, 6.368, 20.49], [1.995, 1.186, 20.536], [9.089, 3.665, 19.912], [9.287, 3.736, 16.876], [5.404, 5.172, 18.766], [1.92, 8.801, 20.119], [3.696, 7.54, 22.225], [8.869, 10.387, 18.96], [0.21, 8.787, 23.81], [5.46, 9.933, 24.237], [1.958, 0.883, 22.723], [7.208, 10.26, 22.419], [0.924, 3.435, 18.27], [9.003, 8.929, 20.43], [3.706, 10.264, 22.426], [0.055, 2.114, 16.915], [0.208, 3.54, 23.83], [3.779, 2.556, 20.148], [8.959, 7.49, 24.178], [0.331, 2.537, 20.171], [8.958, 6.121, 22.71], [1.958, 6.127, 22.714], [3.714, 7.781, 20.108], [1.683, 1.006, 16.4], [5.461, 4.687, 24.248], [1.894, 7.379, 16.412], [1.987, 3.746, 20.52], [5.456, 7.493, 24.176], [0.21, 2.292, 22.243], [7.208, 3.538, 23.826], [7.606, 4.268, 14.641], [7.033, 3.872, 18.356], [8.957, 9.93, 24.235], [1.91, 6.352, 20.56], [8.751, 5.172, 18.494], [8.959, 0.877, 22.719], [-0.212, 8.917, 18.289], [7.206, 7.534, 22.222], [2.025, 5.044, 18.966], [2.085, 10.414, 18.588], [3.99, 9.006, 18.231], [0.061, 2.471, 14.871], [7.162, 6.417, 18.709], [1.549, 0.495, 14.411], [10.279, 7.807, 16.484], [6.877, 6.208, 15.311], [0.091, 1.089, 18.748], [10.407, 9.677, 14.84], [7.131, 1.992, 16.627], [9.653, 4.428, 14.896], [3.415, 9.633, 14.963], [3.87, 1.185, 18.67], [5.116, 10.69, 14.351], [8.622, 6.113, 16.536], [3.601, 6.46, 18.536], [8.926, 0.859, 16.885], [3.856, 7.804, 16.434], [3.717, 3.945, 18.592], [5.391, 8.95, 20.325]]}, "run_times": ["melt and quench of 2 cells with the learned potential PET-MAD, 64 runs (164 atoms): 2,056 to 6,137 s each on 4 vCPUs (AMD EPYC, Intel Xeon).", "r²SCAN relaxation, 128 runs (164 atoms): 102 to 1,683 s each on 16 vCPUs (AMD EPYC, Intel Xeon).", "HSE06 single point, 4 runs (164 atoms): 392 to 1,036 s each on 16 vCPUs (AMD EPYC, Intel Xeon)."]}